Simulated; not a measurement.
{"material": "AlN with B on 16.7% of the cation sites, with the dopants in quasi-random arrangement 3, stress-free", "series": ["AlN with 8 B on cation sites, in a cell of 48 formula units, stress-free: the dopants' arrangement changes", "AlN with 8 X on cation sites, in a cell of 48 formula units, with the dopants in quasi-random arrangement 3, stress-free: the element X changes", "AlN with n B on cation sites, in a cell of 48 formula units, with the dopants in quasi-random arrangement 3, stress-free: the number n changes"], "method": "Plane-wave PAW DFT in our DFT code, with static nuclei, in a neutral periodic cell of 48 formula units, Al40B8N48. Structures were searched with the learned potential PET-MAD, which also proposed the steps, and relaxed on r²SCAN+rVV10's forces at the k-point (¼, ¼, ¼). Values in r²SCAN, PBEsol and LDA are each relaxed again in that functional, on its own lattice, and HSE06's are single points on the r²SCAN+rVV10 structures. Energies, gaps and charges are taken on four k-points that include Γ, after a search for lower electronic states, which also tries spin in the main method, and in the others if the gap is narrow. A gap is between the last filled and the first empty level there, a defect's included. The smooth cutoff is centred at 570 eV, or 510 eV in HSE06. The cell's size and c/a are free, and it keeps its hexagonal or cubic shape. The cations are in one fixed quasi-random arrangement. Coordinations are Hoppe's effective ones, with their weighted bond lengths. The layered structure is the wurtzite's own cell, relaxed with each column's mean buckling held at zero, so it needn't be a minimum. Rock salt and zinc blende have a quasi-random arrangement of their own. Two cells' levels are lined up by the mean electrostatic potential at their N atoms. There is no vibrational, surface or interface energy.", "known_errors": ["The checks against measurements give mean differences, for r²SCAN+rVV10 unless another method is named. Our marks were set beforehand. A value's is in brackets, and changes between compositions or stresses have to be within 50% of their size, with 80% going the right way.", "The lattice constant a, against AlScN and GaScN films: 0.8% off on 13 values (mark 1%); the changes are 31% off; 9 of 9 go the right way. This met our marks.", "The ratio c/a, against AlScN, AlBN, GaScN and ZnMgO films: 0.9% off on 20 values (mark 1.5%); the changes are 33% off; 12 of 12 go the right way. This met our marks.", "The HSE06 gap, against AlScN, AlBN, AlYN and ZnMgO films: 12% off on 13 values (mark 10%); the changes are 39% off; 7 of 8 go the right way. This missed our marks.", "The dopant's share past which rock salt is lower than wurtzite, against where it first appears in films: 33% off on 4 values (mark 25%). This missed our marks. It's 49% against 35 to 40% in AlScN, 37% against 58% in ZnMgO, and 19% against 30% in AlCrN.", "Other dopants weren't checked, nor the effects of vacancies or strain.", "VASP's r²SCAN+rVV10 differs by 1% on 7 energies (of 339 meV per formula unit on average).", "In undoped crystals, on 33 energies (of 350 meV per formula unit on average), the differences from the RPA are 3% for r²SCAN+rVV10, 5% for r²SCAN, 9% for PBEsol, 6% for LDA and 4% for HSE06.", "A doped cell's stress-free phases are searched twice, the second time harder. So a lower form may remain.", "Another quasi-random arrangement of the dopants changed 36 energies between phases by 5% on average, and 27 meV per formula unit at most."], "energy_over_the_wurtzite_phase_meV_per_formula_unit": {"layered hexagonal (held flat)": {"r²SCAN+rVV10": 335.3, "r²SCAN": 338.6, "PBEsol": 312.1, "LDA": 319.5, "HSE06": 337.4, "methods_agree_on_the_sign": "yes"}, "rock salt": {"r²SCAN+rVV10": 390.0, "r²SCAN": 414.8, "PBEsol": 327.3, "LDA": 327.0, "HSE06": 386.6, "methods_agree_on_the_sign": "yes"}, "zinc blende": {"r²SCAN+rVV10": 33.1, "r²SCAN": 33.6, "PBEsol": 30.6, "LDA": 30.5, "HSE06": 36.7, "methods_agree_on_the_sign": "yes"}}, "lowest_of_these": {"r²SCAN+rVV10": "wurtzite", "r²SCAN": "wurtzite", "PBEsol": "wurtzite", "LDA": "wurtzite", "HSE06": "wurtzite"}, "changes": {"from": "AlN with B on 16.7% of the cation sites, stress-free", "the wurtzite phase's own energy, in meV per formula unit": {"r²SCAN+rVV10": 5.6, "r²SCAN": 5.5, "PBEsol": 6.3, "LDA": 6.4, "HSE06": 6.2, "methods_agree_on_the_sign": "yes"}, "the layered hexagonal (held flat) phase's energy over the wurtzite phase's, in meV per formula unit": {"r²SCAN+rVV10": 37.5, "r²SCAN": 40.2, "PBEsol": 30.7, "LDA": 29.4, "HSE06": 38.3, "methods_agree_on_the_sign": "yes"}, "the rock salt phase's energy over the wurtzite phase's, in meV per formula unit": {"r²SCAN+rVV10": -11.3, "r²SCAN": -11.8, "PBEsol": -11.2, "LDA": -10.8, "HSE06": -12.4, "methods_agree_on_the_sign": "yes"}, "the zinc blende phase's energy over the wurtzite phase's, in meV per formula unit": {"r²SCAN+rVV10": -7.2, "r²SCAN": -7.1, "PBEsol": -8.0, "LDA": -8.2, "HSE06": -7.8, "methods_agree_on_the_sign": "yes"}, "the wurtzite phase's gap, in eV": {"r²SCAN+rVV10": 0.07, "r²SCAN": 0.07, "PBEsol": 0.07, "LDA": 0.1, "HSE06": 0.08, "methods_agree_on_the_sign": "yes"}, "the wurtzite phase's last filled and first empty levels, in eV": {"HSE06": [-0.02, 0.06]}}, "phases": {"wurtzite": {"search": "PET-MAD relaxed 51 starts, of which 51 kept this phase, and r²SCAN+rVV10 refined 2.", "r²SCAN+rVV10": {"a_A": 3.022, "c_A": 4.833, "c_over_a": 1.6, "mean_u": 0.3812, "least_and_most_buckling_of_a_column_A": [0.46, 0.77], "volume_per_cation_site_A3": 19.11, "by_element": {"Al": {"coordination": 4.0, "bond_A": 1.876, "bader_charge_e": 2.5}, "B": {"coordination": 3.8, "bond_A": 1.651, "bader_charge_e": 2.18}, "N": {"coordination": 3.7, "bond_A": 1.815, "bader_charge_e": -2.45}}}, "r²SCAN": {"a_A": 3.025, "c_A": 4.839}, "PBEsol": {"a_A": 3.028, "c_A": 4.84}, "LDA": {"a_A": 3.005, "c_A": 4.803}, "gap_eV": {"r²SCAN+rVV10": 5.06, "r²SCAN": 5.07, "PBEsol": 4.3, "LDA": 4.58, "HSE06": 5.84}}, "layered hexagonal (held flat)": {"r²SCAN+rVV10": {"a_A": 3.125, "c_A": 4.434, "c_over_a": 1.419, "mean_u": 0.5, "least_and_most_buckling_of_a_column_A": [0.0, 0.0], "volume_per_cation_site_A3": 18.76, "by_element": {"Al": {"coordination": 3.9, "bond_A": 1.89, "bader_charge_e": 2.52}, "B": {"coordination": 2.9, "bond_A": 1.552, "bader_charge_e": 2.23}, "N": {"coordination": 3.0, "bond_A": 1.764, "bader_charge_e": -2.47}}}, "r²SCAN": {"a_A": 3.125, "c_A": 4.462}, "PBEsol": {"a_A": 3.138, "c_A": 4.416}, "LDA": {"a_A": 3.118, "c_A": 4.358}, "gap_eV": {"r²SCAN+rVV10": 3.47, "r²SCAN": 3.5, "PBEsol": 2.81, "LDA": 2.95, "HSE06": 4.2}, "last_filled_and_first_empty_levels'_shifts_from_the_wurtzite_phase_eV": {"HSE06": [1.37, -0.27]}}, "rock salt": {"search": "PET-MAD relaxed 75 starts, of which 75 kept this phase, and r²SCAN+rVV10 refined 2.", "r²SCAN+rVV10": {"a_A": 4.046, "volume_per_cation_site_A3": 16.56, "by_element": {"Al": {"coordination": 5.6, "bond_A": 2.004, "bader_charge_e": 2.54}, "B": {"coordination": 2.9, "bond_A": 1.484, "bader_charge_e": 2.27}, "N": {"coordination": 3.8, "bond_A": 1.797, "bader_charge_e": -2.49}}}, "r²SCAN": {"a_A": 4.053}, "PBEsol": {"a_A": 4.054}, "LDA": {"a_A": 4.019}, "gap_eV": {"r²SCAN+rVV10": 3.88, "r²SCAN": 3.93, "PBEsol": 3.18, "LDA": 3.17, "HSE06": 4.64}, "last_filled_and_first_empty_levels'_shifts_from_the_wurtzite_phase_eV": {"HSE06": [0.68, -0.51]}}, "zinc blende": {"search": "PET-MAD relaxed 51 starts, of which 51 kept this phase, and r²SCAN+rVV10 refined 2.", "r²SCAN+rVV10": {"a_A": 4.246, "volume_per_cation_site_A3": 19.14, "by_element": {"Al": {"coordination": 4.0, "bond_A": 1.877, "bader_charge_e": 2.49}, "B": {"coordination": 3.9, "bond_A": 1.656, "bader_charge_e": 2.17}, "N": {"coordination": 3.7, "bond_A": 1.818, "bader_charge_e": -2.44}}}, "r²SCAN": {"a_A": 4.251}, "PBEsol": {"a_A": 4.253}, "LDA": {"a_A": 4.221}, "gap_eV": {"r²SCAN+rVV10": 3.69, "r²SCAN": 3.73, "PBEsol": 2.99, "LDA": 3.04, "HSE06": 4.36}, "last_filled_and_first_empty_levels'_shifts_from_the_wurtzite_phase_eV": {"HSE06": [-0.11, -1.59]}}}, "r²SCAN+rVV10_structure_of_the_wurtzite_phase": {"cell_A": [[9.065, 0.0, 0.0], [0.0, 10.468, 0.0], [0.0, 0.0, 9.667]], "fractional_positions": {"Al": "0.0033 0.9990 0.0054; 0.1718 0.2509 0.9991; 0.0020 0.1674 0.2491; 0.1653 0.4218 0.2510; 0.0060 0.0002 0.4939; 0.1721 0.2457 0.5008; 0.9974 0.1672 0.7501; 0.1671 0.4192 0.7502; 0.9931 0.4980 0.0052; 0.1754 0.7533 0.0102; 0.9997 0.6680 0.2500; 0.9984 0.5002 0.4953; 0.1776 0.7545 0.4860; 0.0003 0.6675 0.7506; 0.1670 0.9147 0.7427; 0.3366 0.9905 0.0023; 0.5034 0.2387 0.0048; 0.3357 0.1551 0.2551; 0.5039 0.4140 0.2501; 0.5015 0.2414 0.4954; 0.3345 0.1599 0.7435; 0.4991 0.4146 0.7511; 0.3389 0.5112 0.0044; 0.4951 0.9118 0.2464; 0.3380 0.5073 0.4948; 0.3370 0.6717 0.7466; 0.4995 0.9124 0.7456; 0.8256 0.2458 0.0100; 0.6594 0.9958 0.4927; 0.8288 0.2500 0.4858; 0.6667 0.1612 0.7525; 0.8302 0.4150 0.7482; 0.6654 0.5008 0.0054; 0.8216 0.7554 0.0010; 0.6595 0.6668 0.2500; 0.8362 0.9216 0.2461; 0.6606 0.5055 0.4953; 0.8275 0.7534 0.5017; 0.6572 0.6694 0.7484; 0.8285 0.9207 0.7551", "B": "0.1802 0.9188 0.2597; 0.3349 0.9919 0.4973; 0.4988 0.7502 0.0049; 0.3421 0.6755 0.2521; 0.4950 0.7546 0.4949; 0.6706 0.0023 0.0093; 0.6649 0.1698 0.2517; 0.8266 0.4194 0.2584", "N": "0.0243 0.9893 0.2007; 0.1755 0.2524 0.1930; 0.0022 0.1689 0.4399; 0.1706 0.4169 0.4428; 0.9985 0.9993 0.6892; 0.1676 0.2500 0.6941; 0.9985 0.1686 0.9470; 0.1694 0.4233 0.9457; 0.9788 0.4893 0.2001; 0.1857 0.7554 0.2082; 0.9995 0.6704 0.4418; 0.1865 0.9260 0.4288; 0.9970 0.4994 0.6893; 0.1672 0.7481 0.6822; 0.9995 0.6700 0.9484; 0.1666 0.9150 0.9350; 0.3172 0.9871 0.1948; 0.5138 0.2376 0.1994; 0.3366 0.1418 0.4485; 0.4979 0.4114 0.4409; 0.3326 0.9944 0.6676; 0.5023 0.2472 0.6897; 0.3357 0.1582 0.9391; 0.4994 0.4109 0.9484; 0.3340 0.5231 0.1998; 0.4864 0.7419 0.1768; 0.3554 0.6776 0.4238; 0.4843 0.9067 0.4443; 0.3347 0.5032 0.6903; 0.4967 0.7505 0.6636; 0.3539 0.6821 0.9421; 0.5140 0.9049 0.9517; 0.6666 0.0155 0.1804; 0.8163 0.2536 0.2047; 0.6649 0.1606 0.4161; 0.8283 0.4210 0.4226; 0.6635 0.9989 0.6845; 0.8290 0.2487 0.6833; 0.6663 0.1435 0.9466; 0.8277 0.4130 0.9400; 0.6833 0.4920 0.2007; 0.8287 0.7518 0.1925; 0.6452 0.6812 0.4439; 0.8336 0.9188 0.4379; 0.6649 0.5014 0.6892; 0.8298 0.7517 0.6975; 0.6439 0.6741 0.9479; 0.8163 0.9293 0.9538"}}, "run_times": ["one phase's search with PET-MAD, and its r²SCAN+rVV10 relaxations in our DFT code, 6 runs (96 atoms): 85 to 498 s each on 8 vCPUs (AMD EPYC, Intel Xeon).", "one route's r²SCAN+rVV10 relaxations and elastic bands in our DFT code, with starts and steps from PET-MAD (96 atoms): 456 s on 8 vCPUs (Intel Xeon).", "r²SCAN+rVV10 single points in our DFT code, with a search for lower electronic states and Bader charges (96 atoms): 145 s on 16 vCPUs (AMD EPYC).", "the phases, bands and saddle relaxed again in r²SCAN, in our DFT code, with steps from PET-MAD (96 atoms): 479 s on 8 vCPUs (Intel Xeon).", "r²SCAN single points in our DFT code, with a search for lower electronic states (96 atoms): 46 s on 16 vCPUs (AMD EPYC).", "the phases, bands and saddle relaxed again in PBEsol, in our DFT code, with steps from PET-MAD (96 atoms): 573 s on 8 vCPUs (AMD EPYC).", "PBEsol single points in our DFT code, with a search for lower electronic states (96 atoms): 35 s on 16 vCPUs (Intel Xeon).", "the phases, bands and saddle relaxed again in LDA, in our DFT code, with steps from PET-MAD (96 atoms): 782 s on 8 vCPUs (Intel Xeon).", "LDA single points in our DFT code, with a search for lower electronic states (96 atoms): 54 s on 16 vCPUs (Intel Xeon).", "HSE06 single points in our DFT code, with a search for lower electronic states (96 atoms): 896 s on 16 vCPUs (Intel Xeon)."]}